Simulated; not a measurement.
{"formula": "RbBa2TeO6", "space_group": "P2_1/c", "property": "magnetic ground state among collinear orders", "method": {"name": "r²SCAN", "program": "dft", "known_error": "On oxides and halides that come out as metals without a U in our tests, it told rightly whether a magnet has a net moment or is an antiferromagnet in 25 of 44, and gave moments to 32 of 38 that have no magnetic order. Its competing phases and elements may have used any of our builds. Put on one zero, their energies agreed within 0.13 meV per atom in nine of ten, but about one magnetic run in fifty ended in another state."}, "notes": ["The moments are spins alone, and a site's is that within a sphere whose radius is about 0.4 of its atom's shortest bond.", "A label such as O1 counts that element's sites, in the structure's order.", "The values with spin–orbit coupling rest on a further run, with no atom moved and the spins started along c. All the others leave it out.", "Without a U, r²SCAN can turn an insulating oxide or halide with moments into a metal.", "r²SCAN can give a metal moments that are too large, or that the real one lacks, and can choose the wrong order."], "caution": "Some of these results are doubtful; see the notes after them.", "values": {"magnetic_order": "ferromagnetic", "kind_of_order_is_decided_in_this_method": true, "net_moment_μB_per_formula_unit": 1.0, "magnetisation_T": 0.066, "site_moments_μB": {"O1": 0.06, "O2": 0.24, "O3": 0.17}, "spin_polarisation_at_fermi_level_percent": -100, "whole_band_gap_of_the_insulating_spin_eV": 4.32, "with_spin_orbit": {"sizes_of_spin_moments_μB": {"O": {"from": 0.06, "to": 0.24}}, "net_spin_moment_μB_per_formula_unit": 1.0}, "without_it_on_the_same_k_points": {"sizes_of_spin_moments_μB": {"O": {"from": 0.06, "to": 0.24}}, "net_spin_moment_μB_per_formula_unit": 1.0}, "list_of_orders": [{"order": "parallel spins", "energy_meV_per_magnetic_atom": 0}, {"order": "no moments", "energy_meV_per_magnetic_atom": 34}]}, "structure": {"cell": {"a": 6.164, "b": 6.549, "c": 10.641, "beta": 124.12}, "sites": [["Rb", "2a", 0, 0, 0], ["Ba", "4e", 0.2266, 0.0505, 0.7429], ["Te", "2d", 0.5, 0, 0.5], ["O", "4e", 0.2067, 0.1562, 0.4647], ["O", "4e", 0.2813, 0.7427, 0.9286], ["O", "4e", 0.4, 0.0607, 0.2971]], "relaxed_in": "r²SCAN", "starting_structure": "a calculated one from the Alexandria database"}, "ground_state": {"method": "r²SCAN", "program": "dft", "energy_above_hull_meV_per_atom": 89}, "notes_on_the_results": {"notes": ["By their coarse meshes of k-points, the list's energies can be several meV off.", "The polarisation is averaged over about 0.1 eV, and is negative since it favours the minority spin.", "This is the lowest state found from seven collinear starts. The list's distances and energies, per magnetic atom, are from rougher runs with fewer k-points, on the structure relaxed from parallel spins. With the two compared states relaxed and with the full k-points, the best other state lies 34 meV per magnetic atom higher. The atoms that count as magnetic here are 2/3 of the O.", "It is a half-metal, with its gap in the majority spin."]}}